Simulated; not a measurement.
{"formula": "Ba2Cr2Ti4O13", "space_group": "C2/m", "property": "magnetic ground state among collinear orders", "method": {"name": "r²SCAN+U (U = 1 eV on Cr and 1.4 eV on Ti)", "program": "dft", "known_error": "On oxides and halides with a U in our tests, it told rightly whether a magnet has a net moment or is an antiferromagnet in 158 of 184, missed measured ordered moments by 0.3 μB on average, and gave an order to 10 of 11 that really have none. Its competing phases and elements may have used one too. Put on one zero, their energies agreed within 0.13 meV per atom in nine of ten, but about one magnetic run in fifty ended in another state."}, "notes": ["The moments are spins alone, and a site's is that within a sphere whose radius is about 0.4 of its atom's shortest bond.", "In our tests on oxides, the gap in r²SCAN with a U missed measured ones by 0.5 eV on average, and was about as often too wide as too narrow."], "caution": "Some of these results are doubtful; see the notes after them.", "structure": {"cell": {"a": 14.934, "b": 3.912, "c": 9.143, "beta": 98.17}, "sites": [["Ba", "4i", 0.4472, 0, 0.228], ["Cr", "4i", 0.2437, 0, 0.7592], ["Ti", "4i", 0.1245, 0, 0.0876], ["Ti", "4i", 0.1665, 0, 0.4364], ["O", "2a", 0, 0, 0], ["O", "4i", 0.0686, 0, 0.3009], ["O", "4i", 0.1297, 0, 0.6176], ["O", "4i", 0.1697, 0, 0.9169], ["O", "4i", 0.2385, 0, 0.2441], ["O", "4i", 0.3009, 0, 0.5715], ["O", "4i", 0.3666, 0, 0.8841]], "relaxed_in": "r²SCAN+U (U = 1 eV on Cr and 1.4 eV on Ti)", "starting_structure": "a calculated one from the Materials Project"}, "values": {"magnetic_order": "antiferromagnetic", "kind_of_order_is_decided_in_this_method": true, "net_moment_μB_per_formula_unit": 0.0, "site_moments_μB": {"Cr": [2.35, -2.35]}, "list_of_orders": [{"order": "the ground state's order (spins opposed in all of the Cr–Cr pairs at 3.91 Å, half at 4.79 Å, half at 5.16 Å and half at 7.73 Å)", "energy_meV_per_magnetic_atom": -4.5}, {"order": "spins opposed in none of the Cr–Cr pairs at 3.91 Å, all at 4.79 Å, none at 5.16 Å and none at 7.73 Å", "energy_meV_per_magnetic_atom": -2.8}, {"order": "spins opposed in none of the Cr–Cr pairs at 3.91 Å, all at 4.79 Å, none at 5.16 Å and all at 7.73 Å", "energy_meV_per_magnetic_atom": -2.7}, {"order": "spins opposed in none of the Cr–Cr pairs at 3.91 Å, all at 4.79 Å, all at 5.16 Å and none at 7.73 Å", "energy_meV_per_magnetic_atom": -2.2}, {"order": "parallel spins", "energy_meV_per_magnetic_atom": 0}]}, "ground_state": {"method": "r²SCAN+U", "program": "dft", "energy_above_hull_meV_per_atom": 1}, "notes_on_the_results": {"notes": ["By their coarse meshes of k-points, the list's energies can be several meV off.", "Spins are opposed in all of the Cr–Cr pairs at 3.91 Å and in half at 4.80 Å. The spins form (110) layers 1.9 Å apart, two up and two down. The pairs that O bridges at over 140° are Cr–O–Cr at 3.91 Å (164°), all opposed.", "This is the lowest state found from ten collinear starts. The list's distances and energies, per Cr, are from rougher runs with fewer k-points, on the structure relaxed from parallel spins. With the two compared states relaxed and with the full k-points, this state lies 6.4 meV per Cr below parallel spins. The list leaves out further states, from −2.1 up."]}}